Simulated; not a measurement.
{"formula": "KLi2As", "space_group": "Pmmn", "property": "band gap", "method": {"name": "HSE06, without phonons or spin–orbit coupling, but for the values that name the coupling", "program": "dft", "known_error": "In our tests on 150 semiconductors to which it gave 1 to 4 eV, HSE06 missed the measured gap by 0.3 eV on average, and was up to about 1 eV too narrow in ionic ones."}, "structure": {"origin_choice": 2, "cell": {"a": 4.444, "b": 6.676, "c": 6.271}, "sites": [["K", "2a", 0.25, 0.25, 0.0989], ["Li", "4e", 0.25, 0.0546, 0.596], ["As", "2b", 0.25, 0.75, 0.3385]], "relaxed_in": "r²SCAN", "starting_structure": "a calculated one from the Materials Project"}, "values": {"band_gap_eV": 1.37, "gap_type": "direct", "valence_top_at": "Γ", "conduction_bottom_at": "Γ", "least_direct_gap_eV": 1.37, "band_gap_with_spin_orbit_eV": 1.36}, "ground_state": {"method": "r²SCAN", "program": "dft", "energy_above_hull_meV_per_atom": 0, "band_gap_eV": 1.2, "magnetic_order": "none"}, "notes_on_the_results": {"notes": ["The gap with spin–orbit coupling is HSE06's, less the 0.01 eV that the coupling takes from the gap in r²SCAN on this structure."]}, "run_times": {"this_property": ["HSE06 single point with band energies (8 atoms, 72 k-points, bands at 2 k-points): 16 s on 16 vCPUs (AMD EPYC).", "r²SCAN+SOC single point with band energies (8 atoms, 48 k-points, with a search for the band edges over many further k-points): 8 s on 16 vCPUs (AMD EPYC).", "Together these used 6.4 vCPU-minutes.", "Of these, the runs added for a study of the band edges with spin–orbit coupling (methods run: r²SCAN+SOC) used 2.1 vCPU-minutes.", "A calculation may also rest on runs that weren't added for it."]}}